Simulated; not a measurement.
{"formula": "Ba3Y2O6", "space_group": "I4/mmm", "property": "Seebeck coefficient against doping and temperature", "of": {"carriers": "holes"}, "method": {"name": "Boltzmann equation at a constant relaxation time, on r²SCAN's bands with spin–orbit coupling", "program": "The DFT code and BoltzTraP2 26.3.1", "known_error": "In our only tests with gaps over 1 eV in r²SCAN, on three oxides and TiCoSb, whose gaps reach 2.2 eV, it fell short of all 14 measured coefficients, typically by a third. Our checks add no k-points between the lines that a note describes, so a value can occasionally be off by several times what they show, above all where many bands cross near an edge, as in a supercell."}, "notes": ["Each mass is that of one parabolic band with as many holes and the same conductivity or Seebeck coefficient.", "While one sign of carrier conducts, the coefficient depends on how the relaxation time changes with energy, and not on its length. The second set of values has scattering in proportion to the density of states, which in doped crystals missed measurements by more, nearly always falling short, and sometimes had the wrong sign.", "Doping only moves the Fermi level in the static crystal's bands, which is crude at 10²¹ per cm³. Phonon drag and polarons are left out, and whether the crystal can be so doped or so heated isn't calculated.", "The remaining notes are on the crystal's structure and ground state.", "The gap in r²SCAN is typically 20 to 30% too narrow, by our tests."], "caution": "Some of these results are doubtful; see the notes after them.", "values": {"net_doping_per_cm3": [1e+18, 1e+19, 1e+20, 1e+21], "seebeck_coefficient_microvolt_per_K": {"300 K": [580, 382, 188, 91], "600 K": [704, 506, 314, 165], "900 K": [783, 585, 390, 211]}, "seebeck_coefficient_with_scattering_by_density_of_states_microvolt_per_K": {"300 K": [556, 357, 155, -8], "600 K": [621, 422, 225, 55], "900 K": [682, 483, 286, 108]}, "seebeck_coefficient_by_axis_microvolt_per_K": {"a": {"300 K": [580, 382, 188, 91], "600 K": [704, 506, 314, 165], "900 K": [783, 585, 389, 211]}, "c": {"300 K": [null, null, null, 301], "600 K": [null, null, null, 282], "900 K": [955, 756, 556, 347]}}, "conductivity_over_relaxation_time_1e18_per_ohm_m_s": {"300 K": [0.017, 0.16, 1.6, 9.9], "600 K": [0.012, 0.12, 1.2, 9.8], "900 K": [0.01, 0.1, 0.99, 9.0]}, "conductivity_over_relaxation_time_by_axis_1e18_per_ohm_m_s": {"a": {"300 K": [0.025, 0.25, 2.4, 15], "600 K": [0.018, 0.18, 1.8, 15], "900 K": [0.015, 0.15, 1.5, 13]}, "c": {"300 K": [null, null, null, 0.03], "600 K": [null, null, null, 0.064], "900 K": [7e-05, 0.0007, 0.0072, 0.086]}}, "fermi_level_below_the_valence_band_top_eV": {"300 K": [-0.12, -0.06, 0.01, 0.12], "600 K": [-0.3, -0.18, -0.06, 0.09], "900 K": [-0.51, -0.33, -0.15, 0.05]}, "conductivity_mass_in_electron_masses": {"300 K": [1.7, 1.7, 1.8, 2.8], "600 K": [2.3, 2.3, 2.4, 2.9], "900 K": [2.8, 2.8, 2.9, 3.1]}, "seebeck_mass_in_electron_masses": {"300 K": [2.0, 1.9, 1.9, 3.2], "600 K": [2.5, 2.6, 2.6, 3.5], "900 K": [3.1, 3.1, 3.2, 3.5]}, "highest_power_factor_over_relaxation_time_1e10_W_per_m_K2_s": {"300 K": 8.2, "600 K": 27, "900 K": 40}, "doping_at_that_power_factor_per_cm3": {"300 K": 1e+21, "600 K": 1e+21, "900 K": 1e+21}, "seebeck_coefficient_at_that_power_factor_microvolt_per_K": {"300 K": 91, "600 K": 165, "900 K": 211}, "with_a_coefficient_of_at_least_100_microvolt_per_K": {"highest_power_factor_over_relaxation_time_1e10_W_per_m_K2_s": {"300 K": 5.7}, "doping_at_that_power_factor_per_cm3": {"300 K": 1e+20}, "seebeck_coefficient_at_that_power_factor_microvolt_per_K": {"300 K": 159}}, "gap_of_these_bands_eV": 3.0}, "structure": {"cell": {"a": 4.374, "c": 21.475}, "sites": [["Ba", "2a", 0, 0, 0], ["Ba", "4e", 0, 0, 0.1828], ["Y", "4e", 0, 0, 0.3987], ["O", "4e", 0, 0, 0.3001], ["O", "8g", 0, 0.5, 0.0826]], "relaxed_in": "r²SCAN", "starting_structure": "a calculated one from the Materials Project"}, "ground_state": {"method": "r²SCAN", "program": "dft", "energy_above_hull_meV_per_atom": 48, "magnetic_order": "none"}, "notes_on_the_results": {"notes": ["The bands have a gap of 3.00 eV, against a gap of 3.00 eV without spin–orbit coupling.", "Within 0.3 eV of their top, the valence bands have maxima at the zone-boundary point k = (0.5, 0.5, 0) (one valley), at the zone-boundary point k = (0.5, 0.5, 0.5) (one valley, 0.11 eV lower), at the zone-boundary point k = (0, 0, 1) (one valley, 0.17 eV lower), at Γ (one valley, 0.22 eV lower) and further off at other points. Here k is in the reciprocal axes of the conventional cell. Valleys with a barrier of under 15 meV between them count as one. Where two bands cross, the interpolation can make the crossing look like a valley.", "The sums count the calculated bands' states within 1.2 eV of the band edges, with BoltzTraP2's limit on the Fermi function's argument (fd._FD_XMAX) set to 60. For the second set, our script finds the mean squared velocity at each energy in bins of 0.005 meV, on up to eight randomly shifted k-meshes.", "BoltzTraP2 interpolated the bands from 216 k-points that symmetry leaves distinct, and misses further points near the edges by about 1 meV. The crystal's lattice planes lie up to 10.7 Å apart, so each k-point near a band edge was put on a line of 12 across the zone, at right angles to those planes. As a check, the sums were repeated with lines of half as many, and with a Fourier series that is smoother from one line to the next, each time with other random shifts. That changes the given tables of Seebeck coefficients and conductivities by 5% or less, with a coefficient's size taken as at least 86 μV/K and at most 500. Any that it changes by over 5%, or doesn't give, is null, as is an axis's coefficient wherever its conductivity is. So is any mass or power factor that rests on one, or itself changes by over 10%, or whose best doping isn't settled.", "The values without an axis are for grains of all orientations side by side. It can conduct under 5% as well along c as it does at best, so the coefficient there is of little use.", "The highest power factor is sought among the dopings of 10¹⁷ to 10²¹ per cm³ that give the coefficient the carriers' own sign, and leave the Fermi level within 0.5 eV of the gap. At 300, 600 and 900 K it is still rising at one of those limits. At 300 K its coefficient is under 100 μV/K in size, so the carriers' own conduction of heat would leave a poor thermoelectric.", "The remaining notes are on the crystal's structure and ground state.", "Learned potentials relaxed some other structures of this formula and put them higher, and DFT didn't calculate them, so one may still be lower."]}, "run_times": {"this_property": ["r²SCAN+SOC single point with band energies, 2 runs (11 atoms, 64 k-points): 10 s (bands at 30 k-points) and 17 s (bands at 77 k-points) on 16 vCPUs (AMD EPYC).", "r²SCAN+SOC single point with band energies (11 atoms, 64 k-points, bands at 139 k-points): 70 s on 4 vCPUs (Intel Xeon).", "BoltzTraP2, band interpolation and Boltzmann transport, 3 runs (11 atoms, 14 bands): from 16 s (115 irreducible k-points) to 21 s (216 irreducible k-points) on 4 vCPUs (AMD EPYC), summing to 57 s.", "BoltzTraP2, band interpolation and search for valleys (11 atoms, 14 bands, 83 irreducible k-points): 2 s on 4 vCPUs (Intel Xeon).", "Together these used 16 vCPU-minutes."]}}